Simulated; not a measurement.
{"formula": "Sr2PdAl6", "space_group": "P-3m1", "property": "relaxed structure and formation energy", "method": {"name": "r²SCAN", "program": "dft", "known_error": "On alloys and other crystals with few anions or none in our tests, it missed measured formation enthalpies by 0.05 eV per atom and volumes by 1.5% on average. Its competing phases and elements may have used any of our builds. Put on one zero, their energies agreed within 0.13 meV per atom in nine of ten, but about one magnetic run in fifty ended in another state."}, "notes": ["A learned potential took the relaxation's first steps, and DFT finished it. No distortion of lower symmetry was looked for, except any that an order of spins or orbitals brings, so the crystal may be unstable against one.", "The hull is built from a list of measured and predicted phases of these elements, in the same method. Most of those were relaxed by a learned potential and then loosely by DFT, which in a few left the potential's cell as it was.", "In our tests the cohesive energies of 22 transition metals missed by 0.4 eV per atom on average, and a compound carries its elements' errors in proportion.", "The states at the Fermi level are averaged over about 0.1 eV.", "The formation energy is relative to fcc Sr (ferromagnetic in r²SCAN, unlike the real metal; the moments lower that metal by about 8 meV per Sr atom), fcc Pd (ferromagnetic in r²SCAN, unlike the real metal; the moments lower that metal by about 10 meV per Pd atom) and fcc Al.", "Our list of phases has no other structure of this formula, so none was compared."], "structure": {"cell": {"a": 5.916, "c": 6.295}, "sites": [["Sr", "2d", "1/3", "2/3", 0.1262], ["Pd", "1a", 0, 0, 0], ["Al", "6i", 0.1646, 0.8354, 0.667]], "relaxed_in": "r²SCAN", "before_relaxation": {"source": "a calculated one from the Alexandria database", "space_group": "P-3m1", "cell": {"a": 6.007, "c": 6.177}, "sites": [["Sr", "2d", "1/3", "2/3", 0.1366], ["Pd", "1a", 0, 0, 0], ["Al", "6i", 0.1676, 0.8324, 0.6681]]}}, "values": {"formation_energy_eV_per_atom": -0.344, "energy_above_hull_meV_per_atom": 108, "cohesive_energy_eV_per_atom": 3.59, "band_gap_eV": 0.0, "states_at_fermi_level_per_eV_per_atom": 0.42, "unenhanced_sommerfeld_coefficient_mJ_per_K2_per_mol_of_atoms": 0.99, "density_g_per_cm3": 3.86, "volume_Å3_per_atom": 21.2, "magnetic_order": "none", "dimensions_of_bonding": 3, "is_polar": false, "nearest_neighbours_Å": {"Pd–Al": 2.69, "Sr–Al": 3.23}, "neighbours": {"Sr": "12 Al (6 at 3.23, 3 at 3.37 and 3 at 3.82 Å), 3 Pd at 3.51 Å and 3 Sr at 3.77 Å", "Pd": "6 Al at 2.69 Å and 6 Sr at 3.51 Å [icosahedron]", "Al": "1 Pd at 2.69 Å, 6 Al (2 at 2.70, 2 at 2.92 and 2 at 3.00 Å) and 4 Sr (2 at 3.23, 1 at 3.37 and 1 at 3.82 Å)"}, "lowest_mixture_of_other_formulas": [{"formula": "SrPd2Al5", "space_group": "Immm", "share_of_atoms": 0.444, "formation_energy_eV_per_atom": -0.655, "structure_is_from": "OQMD"}, {"formula": "SrAl2", "space_group": "Imma", "share_of_atoms": 0.417, "formation_energy_eV_per_atom": -0.3, "structure_is_from": "the Materials Project"}, {"formula": "SrAl4", "space_group": "I4/mmm", "share_of_atoms": 0.139, "formation_energy_eV_per_atom": -0.26, "structure_is_from": "the Materials Project"}], "energy_above_that_mixture_meV_per_atom": 108}, "notes_on_the_results": {"notes": ["No moments survive from a start with parallel spins. The first, coarse run had moments, which died in the relaxation."]}, "run_times": {"relaxation_and_ground_state": ["The learned potential PET-MAD, first guess at the structure, which DFT may not use (9 atoms): 12 s on 4 vCPUs (AMD EPYC).", "r²SCAN single point, 4 runs (9 atoms): from 6 s (180 k-points, light settings) to 16 s (486 k-points) on 4 vCPUs (Intel Xeon), summing to 48 s.", "r²SCAN relaxation, 3 runs (9 atoms): from 6 s to 12 s (both of those: 180 k-points, spin-polarised, 7 steps) on 16 vCPUs, summing to 29 s.", "r²SCAN single point with band energies (9 atoms, 336 k-points, bands at 131 k-points): 5 s on 16 vCPUs (AMD EPYC).", "Together these used 13 vCPU-minutes."]}}